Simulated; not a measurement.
{"formula": "TiPd12Al3", "space_group": "P4/mmm", "property": "plasma frequency and Fermi velocity", "method": {"name": "r²SCAN", "program": "The DFT code and BoltzTraP2 26.3.1", "known_error": "In our tests on 28 metals, its plasma frequencies missed the measured ones by 13% in the median and were mostly too high, most of all in the magnets Fe and FeSn, at 1.7 and 2.6 times the measured."}, "notes": ["BoltzTraP2 interpolated the bands from 1467 irreducible k-points. The sums over the Fermi surface are at 300 K, without spin–orbit coupling. The plasma frequency is Drude's, unscreened. All electrons are taken to have one mean free path λ, which isn't calculated. Correlations that make electrons heavier are left out."], "structure": {"cell": {"a": 3.883, "c": 15.467}, "sites": [["Ti", "1a", 0, 0, 0], ["Pd", "1c", 0.5, 0.5, 0], ["Pd", "1d", 0.5, 0.5, 0.5], ["Pd", "2h", 0.5, 0.5, 0.2495], ["Pd", "4i", 0, 0.5, 0.1247], ["Pd", "4i", 0, 0.5, 0.3749], ["Al", "1b", 0, 0, 0.5], ["Al", "2g", 0, 0, 0.2536]], "relaxed_in": "r²SCAN", "starting_structure": "a calculated one from the Alexandria database"}, "values": {"plasma_frequency_eV": 3.61, "rms_fermi_velocity_1e5_m_per_s": 3.37, "resistivity_times_mean_free_path_1e-16_ohm_m2": 14.9, "lowest_plasma_frequency_eV": 2.57, "highest_plasma_frequency_eV": 4.03, "resistivity_times_mean_free_path_along_best_axis_1e-16_ohm_m2": 12.6, "resistivity_times_mean_free_path_along_worst_axis_1e-16_ohm_m2": 23.3}, "ground_state": {"method": "r²SCAN", "program": "dft", "energy_above_hull_meV_per_atom": 29, "magnetic_order": "none"}, "notes_on_the_results": {"notes": ["The plasma frequency is 4.03 eV in the ab plane and 2.57 along c, with a root mean square of 3.61. On their own k-mesh, these sums have 0.64 states per eV and atom at the Fermi level.", "The resistivity times λ is 12.6 × 10⁻¹⁶ Ω m² in the ab plane and 23.3 along c, with a harmonic mean of 14.9."]}, "run_times": {"this_property": ["r²SCAN single point with band energies, 11 runs (16 atoms, 196 k-points): from 13 s (bands at 44 k-points) to 48 s (bands at 320 k-points) on 16 vCPUs (Intel Xeon), summing to 5.6 min.", "BoltzTraP2, band interpolation and Boltzmann transport, 5 runs (16 atoms): from 2 s (13 bands, 44 irreducible k-points) to 16 s (14 bands, 1,467 irreducible k-points) on 4 vCPUs (AMD EPYC), summing to 28 s.", "Together these used 91 vCPU-minutes."]}}